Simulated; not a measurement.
{"formula": "Pr5Ru3Al2", "space_group": "I2_13", "property": "orbital make-up of the electronic states", "method": {"name": "r²SCAN, with Löwdin's projections of the states", "program": "our DFT code", "known_error": "In our tests on 61 crystals, our DFT code and VASP agreed within 0.05 eV on a centre and 1 point on a share nine times in ten, but another choice of orbitals often changes a share by 10 to 60% of itself, and typically moves a centre by 0.1 eV, or by 0.3 for an early metal's d and 0.7 for a metal's p."}, "notes": ["Our DFT code projects the states on free atoms' orbitals, made orthogonal by Löwdin's method, and our own script averages over energy, so counts and shares are approximate.", "A shell's centre is the mean energy of the middle 80% of its filled states, over all its element's atoms, and its marks are the means around their 10% and 90% points. Its count includes its share of the bonds, so a formally empty shell has one too.", "Energies are from the Fermi level, and states are counted down to −12 eV, or −17 for Pr 5d and Al 3p. A shell may have gaps between its marks, so its centre is a mean and needn't be a level. Weight in a distant band can pull a mark far out, and the centre too.", "Densities of states are of both spins, and are converged to about 5%, except beside narrow peaks and in dips. Those at the Fermi level are averaged over about 0.1 eV, so beside a steep edge they take in its tail.", "The rest of the states lies in shells that aren't named, such as most elements' outer s, or in no orbital, as between the atoms. Most metals' empty p shells aren't projected on, so their neighbours' counts and shares take in part of that weight.", "The d shell of Pr is wide enough to take in part of the neighbours' states, so its weight in the filled states and at the Fermi level can be too high.", "The remaining notes are on the crystal's structure and ground state.", "Pr is calculated as trivalent, with its 4f electrons held in the core, so their moment and levels are left out. Its PAW file is pslibrary's, regenerated with an added f projector that was set by agreement with VASP."], "structure": {"cell": {"a": 9.919}, "sites": [["Pr", "8a", 0.1065, 0.1065, 0.1065], ["Pr", "12b", 0.4343, 0, 0.25], ["Ru", "12b", 0.8658, 0, 0.25], ["Al", "8a", 0.2943, 0.2943, 0.2943]], "relaxed_in": "r²SCAN", "starting_structure": "a calculated one from the Materials Project"}, "values": {"filled_shells": {"Pr 5d": {"electrons_per_atom": 2.2, "centre_eV": -1.92, "lower_mark_eV": -3.6, "upper_mark_eV": -0.5}, "Ru 4d": {"electrons_per_atom": 7.5, "centre_eV": -1.91, "lower_mark_eV": -2.9, "upper_mark_eV": -1.0}, "Al 3p": {"electrons_per_atom": 2.0, "centre_eV": -2.25, "lower_mark_eV": -3.3, "upper_mark_eV": -0.4}}, "states_at_the_fermi_level_per_eV_per_atom": 0.61, "mean_states_per_eV_per_atom_in_ranges_from_the_fermi_level": {"−1.5 to 0 eV": 0.84, "−0.3 to 0 eV": 0.58, "0 to 0.3 eV": 0.52, "0 to 1.5 eV": 0.77}, "shares_at_the_fermi_level_percent": {"Pr 5d": 44, "Ru 4d": 22, "Al 3p": 17, "the rest": 16}, "states_at_the_fermi_level_per_eV_per_atom_of_its_element": {"Pr 5d": 0.54, "Ru 4d": 0.45, "Al 3p": 0.52}}, "ground_state": {"method": "r²SCAN", "program": "our DFT code", "energy_above_hull_meV_per_atom": 3, "magnetic_order_without_4f_moments": "none"}, "notes_on_the_results": {"notes": ["Within 1.5 eV of the Fermi level the density of states, per eV and atom and averaged over about 0.1 eV, is highest (2.05) at the lower end of that range. Within 1.5 eV of the Fermi level it is lowest (0.48) at +0.20 eV."]}, "run_times": {"this_property": ["Our DFT code, r²SCAN single point with density of states (20 atoms, 5×5×5 k-mesh, 10×10×10 k-mesh for the density of states): 98 s on 16 vCPUs (AMD EPYC)."]}}